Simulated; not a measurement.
{"formula": "CaFe2Ga2C", "space_group": "P4/mmm", "property": "Bader charges", "method": {"name": "r²SCAN, with Bader's analysis of the density", "program": "our DFT code", "known_error": "In our tests on over 100 crystals, our DFT code's and VASP's mean charges of an element differed by 0.01 e in the median, and by about 0.3 e at most, in perchlorates, where our DFT code's match a calculation with all the electrons."}, "notes": ["A Bader charge is not an oxidation state: in a salt it's usually smaller, and in an alloy it also counts how the atoms share the space.", "Our own script averages the atoms' charges, and gives any maximum of the density on a bond between two like atoms of a non-metal or metalloid to those atoms.", "Electrons between the atoms, as in an electride, count as an atom's unless the density has a maximum there.", "The remaining notes are on the crystal's structure and ground state.", "r²SCAN puts the magnetic metals Cr, Fe and Co too low in energy beside many of their compounds, so one that has been made can seem unstable, most of all where that element is among its competing phases.", "r²SCAN can give a metal moments that are too large, or that the real one lacks, and can choose the wrong order."], "caution": "The crystal's structure or ground state is in some doubt; see the notes after the results.", "values": {"mean_charges_e": {"Ca": 1.33, "Fe": 0.33, "Ga": -0.37, "C": -1.26}, "mean_basin_volumes_Å3": {"Ca": 12.9, "Fe": 11.8, "Ga": 18.8, "C": 11.8}}, "structure": {"cell": {"a": 3.898, "c": 5.661}, "sites": [["Ca", "1a", 0, 0, 0], ["Fe", "2e", 0, 0.5, 0.5], ["Ga", "2h", 0.5, 0.5, 0.2236], ["C", "1b", 0, 0, 0.5]], "relaxed_in": "r²SCAN", "starting_structure": "a calculated one from the Alexandria database"}, "ground_state": {"method": "r²SCAN", "program": "our DFT code", "energy_above_hull_meV_per_atom": 168, "magnetic_order": "antiferromagnetic"}, "notes_on_the_results": {"notes": ["The remaining notes are on the crystal's structure and ground state.", "In its magnetic order, a distortion strains the crystal by up to 1.3%, which is averaged out in the structure that is given."]}, "run_times": {"this_property": ["Our DFT code, r²SCAN single point with Bader charges (12 atoms, 500 k-points, spin-polarised): 55 s on 16 vCPUs (AMD EPYC)."]}}